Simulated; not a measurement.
{"title": "On ZnF₂(101), one Zn atom takes 2 CH₃ in exchange for the surface's halide", "sort": "ligand exchange", "process": "A model of a step in thermal atomic layer etching. Materials and reagents are varied systematically, so this pair needn't be a known or workable etch.", "surface": "ZnF₂(101). The reacting atom is one of the top Zn atoms, chosen for its low coordination. It starts with 5 F as neighbours, of which no F is terminal.", "notation": "Each energy is that of its equation's right side less the left, so it's negative where energy is released. What isn't in square brackets is a gas.", "series": [{"series": "On fluorides and fluorinated surfaces, a metal atom takes 2 CH₃ in exchange for the surface's halide", "what_changes": "the surface", "here": "ZnF₂(101)"}, {"series": "On surfaces of ZnF₂, a metal atom takes 2 CH₃ in exchange for the surface's halide", "what_changes": "the face or the site", "here": "ZnF₂(101)"}, {"series": "On ZnF₂(101), one Zn atom takes 2 of an anionic ligand in exchange for the surface's halide", "what_changes": "the ligand", "here": "CH₃"}, {"series": "On ZnF₂(101), one Zn atom takes one CH₃ after another", "what_changes": "their number", "here": 2}, {"series": "On fluorides and fluorinated surfaces, a metal atom takes as many CH₃ as its valence", "what_changes": "the surface", "here": "ZnF₂(101)"}], "method": {"slab": "The slab was cut from the crystal, at r²SCAN+rVV10's lattice, as a stoichiometric and nonpolar one whose ending the learned potential PET-MAD chose. Both its sides were relaxed in r²SCAN+rVV10 before its lowest atoms were held. For this record DFT relaxed all but the 20 held atoms of the slab's 120 (Zn₄₀F₈₀), in a periodic cell of 10.92 by 12.18 Å at 98° (1.32 nm²) that is 30 Å high.", "dft": "Plane-wave PAW DFT in our DFT code, with a cutoff of 570 eV (around which the plane waves fade out), the Γ point alone, Gaussian smearing of 0.02 eV and a dipole correction. Each gas is one molecule in a box, at the same cutoff. Structures were converged on r²SCAN+rVV10's own forces, to 0.03 eV/Å unless a doubt says otherwise, by our optimiser, in which a learned potential only chooses the next point. Each energy is then a single point with a search for lower electronic states, magnetic ones included. The values in HSE06-D3(BJ), rev-vdW-DF2, RPBE and ωB97M-V are such single points on r²SCAN+rVV10's structures, and not those methods' own minima or saddles. RPBE has no dispersion term, so can put a state that dispersion binds, as it does a large adsorbed molecule, far too high.", "search": "Each changed surface was searched with the potential PET-MAD-S 1.6, learned from r²SCAN without spin, with D3(BJ) added, in 144 to 480 relaxations from random starts, short hot dynamics, ligands placed anew and hops of anions. Only forms in which every ligand is whole and bonded to the reacting atom, and no other metal atom has moved by over 1.6 Å, were counted. Those counts include a deeper search, from new starts and with more moves of anions, for the surface with 2 CH₃ on its Zn atom and 2 F fewer and the surface without its Zn atom and 2 F. The vacancy was also searched without the limit on moves, which gained 0.1 eV at most. More starts were then made from these states' forms and their relatives' (with other ligands, or more or fewer, on this slab or a like one), and most were first relaxed and ranked with a second learned potential. Such a start led DFT to the given form of [the surface with 1 CH₃ on its Zn atom and 1 F fewer] and [the surface with 2 CH₃ on its Zn atom and 2 F fewer]. This record's counts and times leave out that ranking, and the starts that weren't kept. Molecules' shapes and spins were searched with the learned potential OrbMol-v2. DFT relaxed the lowest one or few of each, and its own lowest is given. A lower form may exist.", "crystal": "The bulk crystal is ZnF₂ in the space group P4_2/mnm, relaxed in r²SCAN+rVV10, with a 5×5×7 mesh of k-points."}, "known_errors": ["This sort missed our check against the temperatures at which chlorosilanes and TiCl₄ begin to etch fluoride powders, which tests only an order. Over 17 cases, the energy of an atom's whole removal from one flat face in r²SCAN+rVV10 put 28 of 38 like pairs (74%) in the measured order, where the mark was 75% and chance gives 50%. Those cases rest on seven slabs, and no other ligand or sort of surface was tested.", "A search with twice the effort and another seed led DFT to a form of one of the changed surfaces over 0.1 eV lower in 11 of 46 repeated cases (by up to 1.33 eV). Those repeats were made without any deeper search. On halides, slabs with 1.5 to 2.1 times the atoms changed 12 cases' energies by 0.076 eV on average (2.1% of their mean size), and by at most 0.22. VASP, on the same structures and where it found the same total moments, changed 26 cases' energies by 0.035 eV on average (1.3% of their mean size), and by at most 0.18. A finer k-mesh changed 24 cases' energies by 0.007 eV on average (0.2% of their mean size), and by at most 0.08.", "With two or more ligands on the atom, one search alone can miss a far lower form. ", "Molecules and crystals passed our check of the changes between like cases, against measured or tabulated enthalpies, which include the vibrations that these energies lack. r²SCAN+rVV10's mean errors, with their shares of the enthalpies' mean size, were 0.17 eV (5%) for 19 sublimations of halides, 0.10 eV (9%) for 13 gaseous dimers and adducts, 0.31 eV (33%) for 9 gas reactions that each exchange two to four F for Cl (half of it from InF₃ alone) and 0.33 eV (35%) for 4 reactions that form gaseous acetylacetonates. In the first two groups its values mostly lie above the enthalpies. On r²SCAN+rVV10's structures the four shares were 4, 8, 50 and 52% in HSE06-D3(BJ); 11, 10, 39 and 46% in rev-vdW-DF2; 43, 42, 41 and 53% in RPBE; 4, 5, 35 and 24% in ωB97M-V.", "Energies are electronic ones, extrapolated to no smearing, with no zero-point, thermal or entropy terms and no spin–orbit coupling. They hold for this slab and coverage, and the slab's size wasn't varied for this case.", "These are differences between minima. No barrier was calculated, nor any decomposition of the ligands, and each gas is the one written molecule, though some would condense or form larger ones."], "values": [{"quantity": "energy to take up the last ligand from its acid", "definition": "[the surface with 1 CH₃ on its Zn atom and 1 F fewer] + CH₄ → [the surface with 2 CH₃ on its Zn atom and 2 F fewer] + HF", "eV": {"r²SCAN+rVV10": 1.92, "HSE06-D3(BJ)": 1.75, "rev-vdW-DF2": 1.7, "RPBE": 1.8, "ωB97M-V": 1.94}, "agreement": "The 4 methods with dispersion agree on the sign, and span 0.24 eV, or 12% of r²SCAN+rVV10's value. RPBE, without dispersion, has the same sign as r²SCAN+rVV10."}, {"quantity": "energy for the atom to leave with its ligands", "definition": "[the surface with 2 CH₃ on its Zn atom and 2 F fewer] → [the surface without its Zn atom and 2 F] + Zn(CH₃)₂", "eV": {"r²SCAN+rVV10": 1.66, "HSE06-D3(BJ)": 1.52, "rev-vdW-DF2": 1.21, "RPBE": 0.06, "ωB97M-V": 1.45}, "agreement": "The 4 methods with dispersion agree on the sign, and span 0.45 eV, or 27% of r²SCAN+rVV10's value. RPBE, without dispersion, has the same sign as r²SCAN+rVV10."}, {"quantity": "energy for the atom to leave as its plain halide", "definition": "[the starting surface] → [the surface without its Zn atom and 2 F] + ZnF₂", "eV": {"r²SCAN+rVV10": 3.72, "HSE06-D3(BJ)": 3.49, "rev-vdW-DF2": 2.99, "RPBE": 2.06, "ωB97M-V": 3.61}, "agreement": "The 4 methods with dispersion agree on the sign, and span 0.73 eV, or 20% of r²SCAN+rVV10's value. RPBE, without dispersion, has the same sign as r²SCAN+rVV10."}, {"quantity": "energy of the whole removal from this site", "definition": "[the starting surface] + 2 CH₄ → [the surface without its Zn atom and 2 F] + Zn(CH₃)₂ + 2 HF", "eV": {"r²SCAN+rVV10": 5.52, "HSE06-D3(BJ)": 5.11, "rev-vdW-DF2": 4.68, "RPBE": 3.75, "ωB97M-V": 5.3}, "agreement": "The 4 methods with dispersion agree on the sign, and span 0.84 eV, or 15% of r²SCAN+rVV10's value. RPBE, without dispersion, has the same sign as r²SCAN+rVV10."}, {"quantity": "energy of the whole removal from the bulk crystal", "definition": "[one Zn atom's share of the bulk crystal] + 2 CH₄ → Zn(CH₃)₂ + 2 HF", "eV": {"r²SCAN+rVV10": 4.65, "HSE06-D3(BJ)": 4.2, "rev-vdW-DF2": 3.85, "RPBE": 2.97, "ωB97M-V": 4.42}, "agreement": "The 4 methods with dispersion agree on the sign, and span 0.80 eV, or 17% of r²SCAN+rVV10's value. RPBE, without dispersion, has the same sign as r²SCAN+rVV10."}, {"quantity": "energy to take up the last ligand from another reagent", "definition": "[the surface with 1 CH₃ on its Zn atom and 1 F fewer] + Al(CH₃)₃ → [the surface with 2 CH₃ on its Zn atom and 2 F fewer] + AlF(CH₃)₂", "eV": {"r²SCAN+rVV10": -0.25, "HSE06-D3(BJ)": -0.29, "rev-vdW-DF2": -0.41, "ωB97M-V": -0.18}}, {"quantity": "energy of the whole removal from this site by that reagent", "definition": "[the starting surface] + 2 Al(CH₃)₃ → [the surface without its Zn atom and 2 F] + Zn(CH₃)₂ + 2 AlF(CH₃)₂", "eV": {"r²SCAN+rVV10": 1.18, "HSE06-D3(BJ)": 1.03, "rev-vdW-DF2": 0.47, "RPBE": -0.37, "ωB97M-V": 1.07}, "agreement": "The 4 methods with dispersion agree on the sign, and span 0.71 eV, or 60% of r²SCAN+rVV10's value. RPBE, without dispersion, has the opposite sign to r²SCAN+rVV10."}], "notes": ["In the search for the surface with 2 CH₃ on its Zn atom and 2 F fewer, the learned potential met a form 1.03 eV below the given one, in which a ligand broke up or bonded to another atom than a metal's, and which DFT didn't calculate (DFT met a form 0.11 eV lower in which a ligand was no longer bonded to the reacting atom). That form was passed over, so the state may be metastable."], "states": {"about": "All of these are r²SCAN+rVV10's, unless a key names another method. An atom's number is its place in the cell, and a bonded neighbour is any atom within about 1.3 times the sum of the covalent radii. A slab's gap and edges are those of the whole thin slab at its k-points, surface states and underside included, so they aren't the material's own. Where a molecule has no bound empty level, its LUMO is a state of its box. The dipole is the whole cell's, and is positive where its positive end is on top. Numbers differ from state to state. Positions are those of the reacting atom, its ligands and their bonded neighbours, or of the atoms around a vacancy, with the vacuum along +z.", "each": [{"state": "the starting surface", "formula": "Zn₄₀F₈₀", "bonded_neighbours_Å": {"Zn30": "F107 1.92, F105 1.93, F61 2.00, F55 2.03, F82 2.12"}, "bonds_that_tie_it_to_the_surface_Å": {"Zn30": [1.92, 1.93, 2.0, 2.03, 2.12]}, "bader_charges_e": {"Zn30": 1.52}, "gap_eV": {"r²SCAN+rVV10": 3.96, "HSE06-D3(BJ)": 5.72}, "band_edges_from_the_vacuum_eV": {"r²SCAN+rVV10": {"highest_filled": -8.14, "lowest_empty": -4.18}, "HSE06-D3(BJ)": {"highest_filled": -9.4, "lowest_empty": -3.68}}, "dipole_e_Å": 0.01, "positions_Å": "Zn30 4.61 1.11 14.45; F55 6.53 1.00 13.81; F61 3.90 0.89 12.59; F82 4.63 3.14 13.81; F105 2.89 1.53 15.23; F107 4.75 -0.63 15.23"}, {"state": "the surface with 1 CH₃ on its Zn atom and 1 F fewer", "formula": "Zn₄₀CH₃F₇₉", "other_starts_relaxed_by_dft_lie_higher_by_eV": [0.14, 0.15, 0.17, 0.32], "bonded_neighbours_Å": {"Zn30": "F61 1.96, F105 1.98, F55 2.08, C120 2.04"}, "bonds_that_tie_it_to_the_surface_Å": {"Zn30": [1.96, 1.98, 2.08]}, "ligands'_bonds_to_metal_atoms_Å": ["CH₃: C120–Zn30 2.04, C120–Zn34 2.18"], "rise_from_its_starting_place_Å": 0.02, "bader_charges_e": {"Zn30": 1.33, "C120": -0.49, "sum over the ligands": -0.38}, "gap_eV": {"r²SCAN+rVV10": 3.76, "HSE06-D3(BJ)": 4.99}, "dipole_e_Å": 0.23}, {"state": "the surface with 2 CH₃ on its Zn atom and 2 F fewer", "formula": "Zn₄₀C₂H₆F₇₈", "other_starts_relaxed_by_dft_lie_higher_by_eV": [0.44, 0.6], "bonded_neighbours_Å": {"Zn30": "F104 1.92, F60 2.06, C119 2.19, C123 2.26"}, "bonds_that_tie_it_to_the_surface_Å": {"Zn30": [1.92, 2.06]}, "ligands'_bonds_to_metal_atoms_Å": ["CH₃: C119–Zn30 2.19, C119–Zn34 2.04", "CH₃: C123–Zn8 2.03, C123–Zn30 2.26"], "rise_from_its_starting_place_Å": 0.34, "bader_charges_e": {"Zn30": 1.26, "C119": -0.48, "C123": -0.5, "sum over the ligands": -0.73}, "gap_eV": {"r²SCAN+rVV10": 3.01, "HSE06-D3(BJ)": 4.1}, "band_edges_from_the_vacuum_eV": {"r²SCAN+rVV10": {"highest_filled": -6.91, "lowest_empty": -3.89}, "HSE06-D3(BJ)": {"highest_filled": -7.52, "lowest_empty": -3.42}}, "dipole_e_Å": 0.15, "positions_Å": "Zn8 8.24 0.28 14.73; Zn30 4.01 0.19 14.79; Zn34 4.25 -2.46 14.59; F60 3.87 0.82 12.83; F104 2.63 1.39 15.36; C119 3.73 -1.41 16.26; H120 3.13 -0.55 16.61; H121 3.03 -2.24 16.45; H122 4.58 -1.52 16.94; C123 6.24 0.57 14.85; H124 6.09 0.16 15.85; H125 5.97 -0.09 14.02; H126 6.02 1.63 14.74"}, {"state": "CH₄", "formula": "CH₄", "bonded_neighbours_Å": {"H1": "C2 1.09"}, "bader_charges_e": {"H1": -0.01, "C2": 0.02}}, {"state": "HF", "formula": "HF", "bonded_neighbours_Å": {"H1": "F2 0.92"}, "bader_charges_e": {"H1": 0.72, "F2": -0.72}}, {"state": "the surface without its Zn atom and 2 F", "formula": "Zn₃₉F₇₈", "other_starts_relaxed_by_dft_lie_higher_by_eV": [0.2, 0.35], "bonded_neighbours_Å": {"F60": "Zn31 1.90, Zn28 1.94", "F81": "Zn22 1.90, Zn28 1.96", "F54": "Zn8 1.91, Zn6 2.00", "F104": "Zn33 1.97, Zn39 2.03, Zn31 2.29", "Zn31": "F60 1.90, F95 2.02, F59 2.02, F96 2.03, F94 2.06, F104 2.29", "Zn33": "F105 1.86, F97 1.90, F96 1.95, F104 1.97", "Zn29": "F102 1.90, F90 1.92, F89 1.98, F88 2.08, F99 2.19", "Zn39": "F106 1.91, F103 1.95, F67 1.98, F104 2.03, F90 2.12"}, "gap_eV": {"r²SCAN+rVV10": 3.9, "HSE06-D3(BJ)": 5.65}, "dipole_e_Å": 0.29, "positions_Å": "Zn29 0.64 2.45 14.36; Zn31 3.29 -0.78 11.95; Zn33 4.22 -2.62 14.30; Zn39 0.67 -1.41 14.46; F54 7.04 1.15 13.98; F60 3.85 0.88 12.68; F81 4.53 3.41 13.82; F104 2.66 -1.46 14.05"}, {"state": "Zn(CH₃)₂", "formula": "ZnC₂H₆", "bonded_neighbours_Å": {"Zn1": "C2 1.91, C6 1.91"}, "bader_charges_e": {"Zn1": 0.8, "C2": -0.37, "C6": -0.37}, "homo_lumo_gap_eV": {"r²SCAN+rVV10": 5.96, "HSE06-D3(BJ)": 6.22}, "positions_Å": "Zn1 8.98 8.11 7.89; C2 10.81 7.90 8.39; H3 11.04 8.45 9.31; H4 11.06 6.85 8.56; H5 11.48 8.27 7.61; C6 7.14 8.33 7.39; H7 6.75 7.42 6.91; H8 6.52 8.53 8.26; H9 7.02 9.15 6.69"}, {"state": "ZnF₂", "formula": "ZnF₂", "bonded_neighbours_Å": {"Zn1": "F3 1.71, F2 1.71"}, "bader_charges_e": {"Zn1": 1.36, "F3": -0.68}}, {"state": "Al(CH₃)₃", "formula": "AlC₃H₉", "bonded_neighbours_Å": {"Al1": "C2 1.95, C10 1.95, C6 1.95"}, "bader_charges_e": {"Al1": 2.35, "C10": -0.75}}, {"state": "AlF(CH₃)₂", "formula": "AlC₂H₆F", "bonded_neighbours_Å": {"Al1": "F2 1.66, C3 1.94, C7 1.94"}, "bader_charges_e": {"Al1": 2.41, "F2": -0.89, "C7": -0.77}}]}, "run_times": ["r²SCAN+rVV10 relaxation in our DFT code, with the learned potential PET-MAD choosing the steps, 17 runs (117 to 126 atoms): 41 to 936 s each on 16 vCPUs (AMD EPYC, AMD EPYC 9755, Intel Xeon, Intel Xeon 6975P-C).", "r²SCAN+rVV10 single point in our DFT code, with a search for lower electronic states, 17 runs (117 to 126 atoms): 66 to 272 s each on 16 vCPUs (AMD EPYC, AMD EPYC 9755, Intel Xeon, Intel Xeon 6975P-C).", "search for low forms with the learned potential PET-MAD and D3(BJ), 8 runs (117 to 126 atoms): 888 to 4,272 s each on 16 vCPUs (AMD EPYC, Intel Xeon).", "rev-vdW-DF2 single point in our DFT code, with a search for lower electronic states, 5 runs (117 to 126 atoms): 72 to 113 s each on 16 vCPUs (AMD EPYC 9755, Intel Xeon).", "RPBE single point in our DFT code, with a search for lower electronic states, 5 runs (117 to 126 atoms): 30 to 94 s each on 16 vCPUs (AMD EPYC, AMD EPYC 9755).", "HSE06-D3(BJ) single point in our DFT code, with a search for lower electronic states, 5 runs (117 to 126 atoms): 14 to 17 s each on one H100.", "ωB97M-V single point in our DFT code, with a search for lower electronic states, 5 runs (117 to 126 atoms): 27 to 50 s each on one H100.", "search for a molecule's low forms with the learned potential OrbMol-v2, 6 runs (2 to 13 atoms): 10 to 18 s each on 8 vCPUs (AMD EPYC, Intel Xeon).", "r²SCAN+rVV10 relaxation of a molecule in our DFT code, with the learned potential OrbMol-v2 choosing the steps, 6 runs (2 to 13 atoms): 12 to 28 s each on 16 vCPUs (AMD EPYC).", "r²SCAN+rVV10 single point of a molecule in our DFT code, with a search for lower electronic states, 6 runs (2 to 13 atoms): 30 to 50 s each on 8 vCPUs (AMD EPYC).", "rev-vdW-DF2 single point of a molecule in our DFT code, with a search for lower electronic states, 6 runs (2 to 13 atoms): 16 to 33 s each on 8 vCPUs (AMD EPYC).", "RPBE single point of a molecule in our DFT code, with a search for lower electronic states, 6 runs (2 to 13 atoms): 9 to 19 s each on 8 vCPUs (AMD EPYC).", "HSE06-D3(BJ) single point of a molecule in our DFT code, with a search for lower electronic states, 6 runs (2 to 13 atoms): 19 to 41 s each on 8 vCPUs (AMD EPYC).", "ωB97M-V single point of a molecule in our DFT code, with a search for lower electronic states, 3 runs (2 to 5 atoms): 60 to 72 s each on 8 vCPUs (AMD EPYC).", "a run of our DFT code that needed more memory, 3 runs (9 to 13 atoms): 31 to 50 s each on 8 vCPUs (AMD EPYC).", "ωB97M-V single point of a molecule in our DFT code, with a search for lower electronic states, 3 runs (9 to 13 atoms): 18 to 19 s each on one H200.", "r²SCAN+rVV10 single point of the bulk crystal in our DFT code, with a search for lower electronic states (6 atoms): 3 s on 16 vCPUs (AMD EPYC).", "rev-vdW-DF2 single point of the bulk crystal in our DFT code, with a search for lower electronic states (6 atoms): 4 s on 16 vCPUs (AMD EPYC).", "RPBE single point of the bulk crystal in our DFT code, with a search for lower electronic states (6 atoms): 3 s on 16 vCPUs (AMD EPYC).", "HSE06-D3(BJ) single point of the bulk crystal in our DFT code, with a search for lower electronic states (6 atoms): 47 s on 16 vCPUs (AMD EPYC).", "ωB97M-V single point of the bulk crystal in our DFT code, with a search for lower electronic states (6 atoms): 15 s on one H200."]}